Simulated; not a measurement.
{"formula": "V5RhPt4", "space_group": "P4/mmm", "property": "magnetic ground state among collinear orders", "method": {"name": "r²SCAN", "program": "dft", "known_error": "On metals of V to Ni other than oxides and halides in our tests, it told rightly whether a magnet has a net moment or is an antiferromagnet in 82 of 96, made strong magnets' net moments 14% too large on average, and gave moments to 13 of 22 that have no magnetic order. Its competing phases and elements may have used any of our builds. Put on one zero, their energies agreed within 0.13 meV per atom in nine of ten, but about one magnetic run in fifty ended in another state."}, "notes": ["The moments are spins alone, and a site's is that within a sphere whose radius is about 0.4 of its atom's shortest bond.", "A label such as V1 counts that element's sites, in the structure's order.", "The values with spin–orbit coupling rest on a further run, with no atom moved and the spins started along c. All the others leave it out.", "Plain r²SCAN's moments in the antiferromagnetic metals that we tested were about right where the measured ones are large, but 1 to 2 μB too high where those are about 2 μB or less. Plain r²SCAN also gives moments, small or large, to many metals that have no magnetic order."], "caution": "Some of these results are doubtful; see the notes after them.", "values": {"magnetic_order": "antiferromagnetic", "kind_of_order_is_decided_in_this_method": true, "net_moment_μB_per_formula_unit": 0.0, "site_moments_μB": {"V1": [1.12, -1.12], "V2": [1.07, -1.07], "V3": [0.87, -0.87]}, "with_spin_orbit": {"sizes_of_spin_moments_μB": {"V": {"from": 0.88, "to": 1.09}}}, "without_it_on_the_same_k_points": {"sizes_of_spin_moments_μB": {"V": {"from": 0.9, "to": 1.13}}}, "list_of_orders": [{"order": "the ground state's order (spins opposed in all of the V1–V1 pairs at 2.69 Å, none of the V3–V3 pairs at 3.66 Å, none of the V1–V2 pairs at 3.88 Å and none of the V2–V3 pairs at 3.89 Å)", "energy_meV_per_magnetic_atom": -29}, {"order": "spins opposed in all of the V1–V1 pairs at 2.69 Å, all of the V3–V3 pairs at 3.66 Å, none of the V1–V2 pairs at 3.88 Å and none of the V2–V3 pairs at 3.89 Å", "energy_meV_per_magnetic_atom": -28}, {"order": "spins opposed in all of the V1–V1 pairs at 2.69 Å, none of the V3–V3 pairs at 3.66 Å, none of the V1–V2 pairs at 3.88 Å and all of the V2–V3 pairs at 3.89 Å", "energy_meV_per_magnetic_atom": -25}, {"order": "no moments", "energy_meV_per_magnetic_atom": 0}]}, "structure": {"cell": {"a": 2.71, "c": 19.15}, "sites": [["V", "1a", 0, 0, 0], ["V", "2g", 0, 0, 0.2023], ["V", "2g", 0, 0, 0.4051], ["Rh", "1d", 0.5, 0.5, 0.5], ["Pt", "2h", 0.5, 0.5, 0.1013], ["Pt", "2h", 0.5, 0.5, 0.3028]], "relaxed_in": "r²SCAN", "starting_structure": "a calculated one from the Alexandria database"}, "ground_state": {"method": "r²SCAN", "program": "dft", "energy_above_hull_meV_per_atom": 42}, "notes_on_the_results": {"notes": ["By their coarse meshes of k-points, the list's energies can be several meV off.", "Spins are opposed in all of the V1–V1 pairs at 2.71 Å and in all of the V2–V2 pairs at 2.71 Å. The spins form alternating (110) layers, 1.9 Å apart.", "This is the lowest state found from 31 collinear starts. The list's distances and energies, per V, are from rougher runs with fewer k-points, on the structure relaxed from parallel spins. With the two compared states relaxed and with the full k-points, this state lies 34 meV per V below the state without moments. The list leaves out further states, from −23 up."]}}